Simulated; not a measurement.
{"formula": "K3CmV2O8", "space_group": "P2_1/m", "property": "electric field gradients and quadrupole couplings", "method": {"name": "r²SCAN", "program": "dft", "known_error": "In our tests on 74 crystals, none a known magnet or with a U, 83 quadrupole couplings lay typically 10% from the measured ones, but small ones can be far off, and in four salts with nearly degenerate d orbitals Fe's Mössbauer splittings were mostly 1.6 to 3 times too large."}, "notes": ["The gradients are for atoms at rest. Vzz is the tensor's principal value of largest size. A coupling is the size of eQVzz/h, for the isotope's tabulated quadrupole moment Q (Stone, IAEA, INDC(NDS)-0833, 2021). A site's number counts its element's sites in the structure's order.", "Spin–orbit coupling is left out, which can move the gradients at and beside Cm. In our tests it moved some heavy elements' by next to nothing, and Bi's in Bi₂Se₃ by over half.", "The gradients are those of the magnetic state, whose order, uneven filling of the orbitals or slight distortion can give a site a gradient or an asymmetry that the structure's symmetry forbids. Where it makes a site's atoms differ, the largest is given. An NQR line leaves out the hyperfine field of that order, which would split it.", "The remaining notes are on the crystal's structure and ground state.", "Nearly all the compounds of Cm from which the hull is built are copies of like elements' compounds, so a missing competing phase is likelier than usual.", "In a wide-gap oxide of Ti, V, Nb, Ta, Mo or W, the gap in r²SCAN is typically 0 to 15% below the measured edge of absorption, by our tests.", "With spin–orbit coupling a gap in r²SCAN is usually too narrow, so it needn't be nearer the real one than the gap without.", "r²SCAN can choose the wrong magnetic order, or give one to a crystal that really has none."], "caution": "Some of these results are doubtful; see the notes after them.", "values": {"sites": {"K1": {"Vzz_1e21_V_per_m2": -2.12, "asymmetry": 0.66, "isotope": "39K", "quadrupole_coupling_size_MHz": 3.09, "highest_NQR_line_MHz": 1.65}, "K2": {"Vzz_1e21_V_per_m2": -1.25, "asymmetry": 0.96, "isotope": "39K", "quadrupole_coupling_size_MHz": 1.82, "highest_NQR_line_MHz": 1.04}, "K3": {"Vzz_1e21_V_per_m2": -1.61, "asymmetry": 0.04, "isotope": "39K", "quadrupole_coupling_size_MHz": 2.35, "highest_NQR_line_MHz": 1.18}, "Cm": {"Vzz_1e21_V_per_m2": null}, "V1": {"Vzz_1e21_V_per_m2": 2.35, "asymmetry": 0.33, "Vzz_axis": "at 33° to its shortest bond (to O)", "isotope": "51V", "quadrupole_coupling_size_MHz": 2.95, "highest_NQR_line_MHz": 0.626}, "V2": {"Vzz_1e21_V_per_m2": -1.06, "asymmetry": 0.11, "Vzz_axis": "at 16° to its shortest bond (to O)", "isotope": "51V", "quadrupole_coupling_size_MHz": 1.33, "highest_NQR_line_MHz": 0.285}, "O1": {"Vzz_1e21_V_per_m2": -1.16, "asymmetry": 0.91, "isotope": "17O", "quadrupole_coupling_size_MHz": 0.719, "highest_NQR_line_MHz": 0.193}, "O2": {"Vzz_1e21_V_per_m2": 1.05, "asymmetry": 0.11, "isotope": "17O", "quadrupole_coupling_size_MHz": 0.649, "highest_NQR_line_MHz": 0.194}, "O3": {"Vzz_1e21_V_per_m2": 2.3, "asymmetry": 0.72, "isotope": "17O", "quadrupole_coupling_size_MHz": 1.42, "highest_NQR_line_MHz": 0.395}, "O4": {"Vzz_1e21_V_per_m2": 0.52, "asymmetry": 0.22, "isotope": "17O", "quadrupole_coupling_size_MHz": 0.324, "highest_NQR_line_MHz": 0.096}, "O5": {"Vzz_1e21_V_per_m2": -1.54, "asymmetry": 0.65, "isotope": "17O", "quadrupole_coupling_size_MHz": 0.956, "highest_NQR_line_MHz": 0.268}, "O6": {"Vzz_1e21_V_per_m2": 2.03, "asymmetry": 0.55, "isotope": "17O", "quadrupole_coupling_size_MHz": 1.25, "highest_NQR_line_MHz": 0.358}}}, "structure": {"cell": {"a": 7.517, "b": 5.924, "c": 9.869, "beta": 90.72}, "sites": [["K", "2e", 0.0043, 0.25, 0.1915], ["K", "2e", 0.3123, 0.25, 0.9195], ["K", "2e", 0.8647, 0.25, 0.5854], ["Cm", "2e", 0.5075, 0.25, 0.2905], ["V", "2e", 0.3086, 0.25, 0.5761], ["V", "2e", 0.7401, 0.25, 0.9124], ["O", "2e", 0.206, 0.25, 0.4207], ["O", "2e", 0.5283, 0.25, 0.54], ["O", "2e", 0.6703, 0.25, 0.0775], ["O", "2e", 0.9625, 0.25, 0.9067], ["O", "4f", 0.2539, 0.0129, 0.6669], ["O", "4f", 0.3399, 0.5123, 0.1687]], "relaxed_in": "r²SCAN", "starting_structure": "a guess, made by putting other elements into another crystal's structure, with its cell estimated from like compounds, by learned potentials and a fit to DFT's volumes"}, "ground_state": {"method": "r²SCAN", "program": "dft", "energy_above_hull_meV_per_atom": 0, "magnetic_order": "antiferromagnetic", "kind_of_order_is_decided_in_this_method": false}, "notes_on_the_results": {"notes": ["In 10²¹ V/m², Vzz comes out as −39.9 (asymmetry 0.14) at Cm. That isn't given as a value, since the f shell may be partly filled, and this calculation can't be relied on for which of its orbitals are filled.", "By Löwdin's projections, V1's d orbitals hold 3.33 electrons, and dxy + dx²−y² − (dxz + dyz)/2 − dz² is +0.02, with z along the axis of Vzz; V2's d orbitals hold 3.35 electrons, and dxy + dx²−y² − (dxz + dyz)/2 − dz² is −0.08, with z along the axis of Vzz. These counts move charge from anions to cations, so they compare only between sites with like neighbours, and to about 0.03 electron. A positive imbalance makes Vzz more positive, but uneven p orbitals, which aren't counted, often outweigh it.", "Where the asymmetry is near 1, Vzz's sign and axis say little.", "The remaining notes are on the crystal's structure and ground state.", "The magnetic order is undecided, since the lowest states are too close to rank with confidence."]}, "run_times": {"this_property": ["r²SCAN single point with electric field gradients (28 atoms, 90 k-points, spin-polarised): 65 s on 16 vCPUs (Intel Xeon).", "r²SCAN single point (28 atoms, 90 k-points, spin-polarised): 95 s on 16 vCPUs (Intel Xeon).", "Together these used 43 vCPU-minutes."]}}